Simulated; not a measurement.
{"material": "amorphous B₀.₉Al₀.₁O₁.₂₉N₀.₁₄ on GaN", "family": "amorphous insulators on GaN and silicon carbide", "design": {"channel": "GaN", "host": "B", "guest": "Al", "share": 0.1, "nitrogen": 0.1}, "what": "band alignment of amorphous B₀.₉Al₀.₁O₁.₂₉N₀.₁₄ on GaN(0001)", "method": "The line-up is the mean of 10 stacks in r²SCAN, and the insulator's edges are the median of 6 vibrating cells in dielectric-dependent PBE0. All were quenched with the learned potential PET-MAD. The channel's edges are HSE06's, with spin–orbit coupling. The code is our DFT code, but for the channel's lattice and spin–orbit shift and the permittivity, which are VASP's. The interfaces are abrupt, with no interlayer. A stack has a gap if r²SCAN gives it over 0.3 eV at its one k-point. The others are averaged in, and the barriers are unsound if they are the majority. The optical permittivity is from r²SCAN in VASP.", "check_against_measurements": {"summary": "Barriers for holes were compared with 18 photoemission values from three groups, mostly of simple oxides on GaN. A change of insulator within one group's values was 0.63 eV off, against 1.03 eV for predicting no change, but among the metal oxides alone it was hardly better than predicting no change. Barriers for electrons failed the same check (1.6 eV off, no better than no change), and oxynitrides, the interface's own dipole and the other properties are unchecked.", "properties": {"barrier for holes": {"bar": "missed, with an error in a change of 0.63 eV, where 0.5 was allowed and predicting no change gives 1.03", "least_change_taken_as_resolved": "0.65 eV"}}, "failed": {"barrier for electrons": "an error in a change of 1.63 eV, against a bar of 0.50 and 1.60 for predicting no change"}}, "known_limit": "Against 12 measured cases on GaN and SiC, ten of this method's conduction edges were within about 0.8 eV, as often high as low. MgO's was about 3 eV too low, and that of an oxide of Al and Ti 1.5 eV too high. So a change in the barrier for electrons between insulators was no better than predicting none.", "caveats": ["By our own rule, a cell is partly crystallised if its cations' strongest Bragg peak is over half a perfect crystal's. Glassy ones have 0.15 to 0.4 of it, and some lie between.", "The hybrid's gaps of these glasses can miss those of real films by about 2 eV either way. Silica's is 9.9 eV against a measured 8.9 (Afanas'ev and Stesmans, 2000), and MgO's barriers on GaN are 2.3 eV for holes and 0.1 for electrons, against a measured 1.2 and 2.8 (Supardan and colleagues, 2019)."], "percent_of_stacks_with_a_gap": 70.0, "channel_gap_ev": 3.154, "values": {"electron_barrier_ev": 4.686, "hole_barrier_ev": 1.1, "insulator_gap_ev": 8.94, "density_g_cm3": 1.712, "optical_permittivity": 2.125}, "standard_errors_of_sampling": {"electron_barrier_ev": 0.272, "hole_barrier_ev": 0.305, "insulator_gap_ev": 0.221, "density_g_cm3": 0.033, "optical_permittivity": 0.032}, "partly_crystallised_but_counted_with_the_rest": {"stacks": "0 of 10", "cells_of_the_glass": "0 of 6"}, "definitions": "The barrier for holes is the channel's valence edge less the insulator's, and that for electrons is the insulator's conduction edge less the channel's. By our own rule, the glass's valence edge passes over one filled level for every 20 anions, which in oxides usually puts it 0.2 to 0.7 eV under the highest, and with nitrogen can put it further. Its conduction edge passes over up to as many empty levels that are spread over fewer than ten atoms.", "run_times": ["r²SCAN and HSE06 on the channel's crystal in our DFT code (4 atoms): 11 s on 16 vCPUs (Intel Xeon).", "melt, quench and vibrations of the glass with PET-MAD, 6 runs (136 atoms): 2,323 to 4,282 s each on 4 vCPUs (AMD EPYC).", "r²SCAN relaxation of the glass in our DFT code, 6 runs (136 atoms): 368 to 772 s each on 16 vCPUs (Intel Xeon).", "levels of the glass in our DFT code, once with HSE06 and twice with dielectric-dependent PBE0, 6 runs (136 atoms): 414 to 582 s each on 16 vCPUs (Intel Xeon).", "melt and quench of the insulator on the channel with PET-MAD, 10 runs (320 atoms): 1,264 to 1,703 s each on 16 vCPUs (AMD EPYC, Intel Xeon).", "r²SCAN relaxation of the stack in our DFT code, 10 runs (410 atoms): 531 to 2,457 s each on 16 vCPUs (Intel Xeon)."]}